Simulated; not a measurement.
{"formula": "Cd2Mn3O8", "space_group": "C2/m", "property": "electronic permittivity and Born charges", "method": {"name": "HSE06 perturbation theory, with the ions held, on the structure from r²SCAN+U (U = 1.7 eV on Mn), in its magnetic order", "program": "dft", "known_error": "In our tests of HSE06 on 15 magnetic insulators, beside four in which it gave no value or didn't finish, the electronic permittivity was typically 6% from the measured one, and no crystal's mean error was much over 10%, except in two compounds of Eu, whose values were 20 and 51% too high."}, "notes": ["The indices and the reflectance, at normal incidence, hold well below the gap and above the vibrations, and the polarisability is by Clausius and Mossotti's relation. A single permittivity is a mean over directions, and the single index and the reflectance follow from the mean electronic permittivity. The principal indices are listed lowest first, and the birefringence is their spread.", "Tensors have x along a and y in the plane of a and b, and a Born tensor is that of the atom at its site's listed position, with a row for each direction of the field. An element's sites are numbered in the structure's order.", "The structure's stability wasn't tested in HSE06.", "The remaining notes are on the crystal's structure and ground state.", "In our tests on oxides, the gap in r²SCAN with a U missed measured ones by 0.5 eV on average, and was about as often too wide as too narrow.", "r²SCAN+U can choose the wrong magnetic order, or give one to a crystal that really has none."], "caution": "The crystal's structure or ground state is in some doubt; see the notes after the results.", "structure": {"cell": {"a": 10.789, "b": 5.817, "c": 4.944, "beta": 109.08}, "sites": [["Cd", "4i", 0.2789, 0, 0.8394], ["Mn", "2a", 0, 0, 0], ["Mn", "4h", 0, 0.2585, 0.5], ["O", "4i", 0.0973, 0, 0.4013], ["O", "4i", 0.3966, 0, 0.5483], ["O", "8j", 0.1027, 0.2225, 0.8891]], "relaxed_in": "r²SCAN+U (U = 1.7 eV on Mn)", "starting_structure": "a measured one from the Crystallography Open Database"}, "values": {"electronic_permittivity": 5.57, "refractive_index": 2.36, "principal_refractive_indices": [2.112, 2.466, 2.483], "birefringence": 0.371, "reflectance_below_the_gap": 0.164, "electronic_polarisability_Å3_per_formula_unit": 21.1, "electronic_permittivity_tensor": [[4.6, 0, -0.45], [0, 6.16, 0], [-0.45, 0, 5.95]], "born_charges_e": [{"site": "Cd", "mean": 2.7, "tensor": [[3.39, 0, 0.31], [0, 2.23, 0], [0.46, 0, 2.46]]}, {"site": "Mn1", "mean": 4.16, "tensor": [[3.25, 0, -1.97], [0, 3.95, 0], [-2.55, 0, 5.29]]}, {"site": "Mn2", "mean": 4.1, "tensor": [[1.76, 0, -0.25], [0, 5.94, 0], [-0.13, 0, 4.58]]}, {"site": "O1", "mean": -2.34, "tensor": [[-1.32, 0, 0.27], [0, -2.84, 0], [0.18, 0, -2.87]]}, {"site": "O2", "mean": -2.09, "tensor": [[-1.79, 0, 0.46], [0, -3.4, 0], [0.57, 0, -1.09]]}, {"site": "O3", "mean": -2.22, "tensor": [[-1.84, -0.6, 0.1], [-0.76, -1.96, 0.36], [0.09, 0.46, -2.86]]}]}, "ground_state": {"method": "r²SCAN+U", "program": "dft", "energy_above_hull_meV_per_atom": 0, "magnetic_order": "ferromagnetic", "kind_of_order_is_decided_in_this_method": false}, "notes_on_the_results": {"notes": ["The remaining notes are on the crystal's structure and ground state.", "The magnetic order is undecided, since the lowest states are too close to rank with confidence.", "The gap depends on the order: in r²SCAN+U and on the same k-points, another state, with opposed spins and no net moment, has a gap that is 0.27 eV wider."]}, "run_times": {"this_property": ["HSE06 single point (13 atoms, 32 k-points, spin-polarised): 21 s on 16 vCPUs (AMD EPYC).", "HSE06 DFPT permittivity and Born charges with their ground state (13 atoms, 32 k-points, further k-points of its own for the field's response, spin-polarised): 5.4 min on 16 vCPUs (AMD EPYC).", "Together these used 91 vCPU-minutes."]}}